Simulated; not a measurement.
{"film": "amorphous In₂O₃", "defect": "an oxygen vacancy", "method": "Plane-wave PAW DFT in VASP 6.6.1, with the potentials In_d, Ga_d_GW, Zn, O and H, at 450 eV, in a periodic amorphous cell of about 72 metal atoms, made self-consistent at the one k-point (¼, ¼, ¼). Each run begins with a rough one in PBEsol, which in a charged cell gives a BRMIX warning, as it starts from neutral atoms. Every run is a single point at a structure that r²SCAN relaxed in our DFT code, in a cell that a learned potential had quenched. A defect's structure is a minimum from a search about one site. It needn't be the lowest there, nor its charge the stable one. The cell has one defect for about 100 O, and a uniform background cancels any charge. Its O are matched to the perfect film's by the least movement, which also names any vacant site, and a distance from the defect is from the nearest of that site and its H. The O K edge is the absorption of X-rays by one O's 1s electron, in the dipole approximation, as the mean of three polarisations. The cell is made self-consistent, without spin, with a whole 1s electron or half of one taken from that O and from the cell, in the meta-GGA r²SCAN or LAK. With that density held, the empty levels are found at four special k-points. A line's energy is its level, plus the cost in total energy of the whole hole in the same functional, plus one constant for each method, which puts crystalline ZnO's highest peak at 537.6 eV, the median of seven published spectra, which span 1.1 eV. Lines are Gaussians, 1 eV wide at half height, and there are no vibrations or excitations of a second electron. Everything is for 528 to 548 eV. The edge is where the cross-section first reaches 0.25 Mb, the mean energy is weighted by it, and a peak is a maximum that stands out by 3% of the highest. An initial-state shift is the depth of r²SCAN's 1s level with no hole, less the mean in the perfect cell. For that, the levels of the half of the atoms that lie furthest from the defect are aligned with the perfect cell's. The O is the hydroxyl's, or at a vacancy the one within 4 Å whose level the vacancy changes most, up or down. It's compared with the O at the same site of the perfect film. A film's spectrum would be the mean over all its O. The initial-state shifts aren't corrected for the charged defect's periodic images or background. In, Ga and Zn count as bonded to O within 2.65, 2.35 and 2.5 Å, and to H within 2.45, 2.2 and 2.25, and H to O within 1.3.", "film's_making": "The film is modelled by 7 cubic, periodic and stoichiometric cells of 180 atoms, with no surface and no hydrogen of their own. A learned potential cooled each from a melt, at 30 K/ps from 1,900 to 700 K, at no pressure. Most compositions were cooled more slowly, but those like this one then tend to crystallise. 5 more of this film's cells were dropped for beginning to crystallise. r²SCAN relaxed the cells to zero pressure, though a cube keeps a shear stress of about 1 GPa, and aged them: it put a vacancy (neutral, and +2) or a proton at each O, or a hydride beside each metal atom, relaxed, undid that and relaxed again, and kept any form that was over 0.04 eV lower with no O–O or metal–metal bond. A wider search can still find lower ones. A sputtered or ALD film isn't made so, and its structure may differ.", "known_errors": "At three sites in r²SCAN with a whole hole, a 3×3×3 mesh in place of the four k-points changed the cross-section by 1% on average, and moved the edge and peaks by at most 0.1 eV, though a faint peak can come or go. No larger cell was tried, and no second code has repeated a spectrum.", "lab_check": "Six measured peaks of crystalline β-Ga₂O₃, In₂O₃ and Mg(OH)₂ were compared with our nearest ones. On the scale that we had fixed beforehand, from the highest peaks of ZnO and MgO, r²SCAN's with a whole hole were 1.0 eV off on average, or 30% of the peaks' spacing, which misses our bar of 15%. That matched different peaks of MgO, so after seeing the spectra we set the scale here on ZnO alone. On it the miss is 0.5 eV (15%) with a whole hole in either functional, which is no fresh test. Half a hole does as well on the oxides, but gives no separate first peak in the hydroxide. The heights weren't checked, and we found no measured spectrum of a film like these or of a defect.", "series": "O K edges: oxygen vacancies in amorphous In₂O₃", "cell": {"name": "cell 7, site 78", "atoms_with_no_defect": "In72 O108", "side_Å": 13.59, "film's_density_g/cm³": 6.77}, "charge": "+2", "metals_about_the_vacant_site_in_the_perfect_film": "In4", "atoms_within_4_Å_of_the_defect_or_described_below,_by_their_numbers_in_this_cell,_xyz_in_Å": "the vacant site: 0.00 0.00 0.00; O 96: 0.07 -0.34 -1.87; In 44: -0.93 -1.91 -1.00; In 68: 1.48 0.60 1.90; In 3: 1.68 0.91 -1.64; O 153: -0.40 0.10 2.65; O 126: -0.47 -2.47 1.03; In 21: -2.16 -0.25 1.64; O 159: 2.27 1.53 0.17; O 119: -2.80 -1.00 -0.17; O 72: 0.44 2.76 1.73; O 140: -2.81 1.68 0.94; O 160: 0.63 2.37 -2.63; O 108: 3.13 -0.78 1.62; O 133: -2.45 1.25 -2.41; In 19: -0.71 0.81 -3.50; O 74: 0.50 -3.58 -1.27; In 67: -3.69 0.90 -0.86", "O": "atom 159", "is": "the most changed O within 4 Å", "neighbours_(and_how_many_O_each_metal_has)": "In at 2.00 Å (4 O), In at 2.13 Å (6 O), In at 2.14 Å (6 O)", "from_the_defect_Å": 2.74, "in_the_perfect_film": "In at 2.03 Å (5 O), In at 2.07 Å (6 O), In at 2.17 Å (6 O)", "moved_from_there_Å": 0.29, "initial-state_shift_in_r²SCAN_eV": 0.31, "of_which_the_change_from_the_perfect_film_eV": 0.59, "absorption_in_the_perfect_film": {"cross-section_in_Mb_at_every_0.5_eV_from_528_eV": {"r²SCAN, whole hole": "0.00 0.00 0.00 0.01 0.03 0.08 0.19 0.36 0.61 0.85 0.94 0.93 0.77 0.59 0.50 0.50 0.51 0.55 0.63 0.67 0.72 0.76 0.71 0.57 0.48 0.49 0.51 0.51 0.52 0.51 0.46 0.39 0.33 0.29 0.27 0.27 0.30 0.32 0.33 0.35 0.34", "r²SCAN, half a hole": "0.00 0.00 0.01 0.03 0.06 0.13 0.23 0.39 0.60 0.78 0.95 1.07 0.95 0.73 0.60 0.55 0.54 0.62 0.74 0.81 0.87 0.92 0.80 0.67 0.64 0.67 0.68 0.65 0.65 0.65 0.58 0.47 0.39 0.33 0.32 0.33 0.36 0.37 0.38 0.37 0.36", "LAK, whole hole": "0.00 0.00 0.00 0.01 0.04 0.09 0.21 0.39 0.61 0.82 0.89 0.90 0.76 0.59 0.48 0.48 0.51 0.55 0.63 0.65 0.69 0.72 0.67 0.54 0.46 0.47 0.49 0.50 0.51 0.50 0.46 0.40 0.34 0.29 0.27 0.28 0.30 0.32 0.33 0.35 0.33"}, "peaks_in_eV_(and_Mb)": {"r²SCAN, whole hole": "533.2 (0.94), 538.5 (0.76), 542.1 (0.52)", "r²SCAN, half a hole": "533.5 (1.07), 538.4 (0.92), 540.8 (0.68)", "LAK, whole hole": "533.3 (0.91), 538.5 (0.72), 542.0 (0.51)"}, "edge_eV": {"r²SCAN, whole hole": 531.2, "r²SCAN, half a hole": 531.08, "LAK, whole hole": 531.13}, "mean_energy_eV": {"r²SCAN, whole hole": 538.27, "r²SCAN, half a hole": 538.41, "LAK, whole hole": 538.27}}, "absorption_with_the_defect": {"cross-section_in_Mb_at_every_0.5_eV_from_528_eV": {"r²SCAN, whole hole": "0.00 0.00 0.00 0.01 0.06 0.16 0.33 0.60 0.87 0.99 0.86 0.73 0.70 0.58 0.49 0.47 0.44 0.43 0.50 0.51 0.49 0.51 0.53 0.54 0.49 0.48 0.50 0.48 0.47 0.45 0.43 0.45 0.48 0.49 0.44 0.37 0.38 0.43 0.44 0.41 0.40", "r²SCAN, half a hole": "0.00 0.00 0.00 0.02 0.08 0.20 0.38 0.62 0.87 0.97 0.93 1.00 0.96 0.74 0.59 0.54 0.53 0.56 0.60 0.61 0.62 0.62 0.63 0.58 0.57 0.60 0.58 0.58 0.56 0.51 0.49 0.51 0.53 0.52 0.47 0.46 0.49 0.50 0.47 0.45 0.44", "LAK, whole hole": "0.00 0.00 0.00 0.02 0.10 0.20 0.38 0.65 0.88 0.92 0.80 0.70 0.67 0.56 0.47 0.43 0.40 0.43 0.49 0.49 0.47 0.48 0.50 0.52 0.48 0.47 0.49 0.47 0.45 0.43 0.42 0.45 0.49 0.48 0.42 0.37 0.39 0.43 0.43 0.41 0.40"}, "peaks_in_eV_(and_Mb)": {"r²SCAN, whole hole": "532.4 (0.99), 539.3 (0.54), 544.3 (0.50), 546.8 (0.44)", "r²SCAN, half a hole": "532.4 (0.97), 533.7 (1.02), 538.9 (0.63), 540.5 (0.60), 544.2 (0.54), 546.3 (0.50)", "LAK, whole hole": "532.3 (0.93), 537.2 (0.50), 539.4 (0.53), 544.2 (0.49), 546.8 (0.43)"}, "edge_eV": {"r²SCAN, whole hole": 530.8, "r²SCAN, half a hole": 530.66, "LAK, whole hole": 530.68}, "mean_energy_eV": {"r²SCAN, whole hole": 538.45, "r²SCAN, half a hole": 538.44, "LAK, whole hole": 538.41}}, "change_from_the_perfect_film_eV": {"edge": {"r²SCAN, whole hole": -0.4, "r²SCAN, half a hole": -0.42, "LAK, whole hole": -0.45}, "mean energy": {"r²SCAN, whole hole": 0.18, "r²SCAN, half a hole": 0.03, "LAK, whole hole": 0.13}}, "run_times": ["r²SCAN ground state, with core levels and field gradients, in VASP, 2 runs (179 to 180 atoms): 506 to 710 s each on 16 vCPUs (AMD EPYC, Intel Xeon).", "r²SCAN single point with a core hole, and its absorption at that density, in VASP, 2 runs (179 to 180 atoms): 2,646 to 2,817 s each on 16 vCPUs (AMD EPYC, Intel Xeon).", "r²SCAN single point with half a core hole, and its absorption at that density, in VASP, 2 runs (179 to 180 atoms): 1,597 to 2,498 s each on 16 vCPUs (AMD EPYC, Intel Xeon).", "LAK single point with a core hole, and its absorption at that density, in VASP, 2 runs (179 to 180 atoms): 2,550 to 3,095 s each on 16 vCPUs (AMD EPYC, Intel Xeon).", "LAK ground state, with core levels and field gradients, in VASP, 2 runs (179 to 180 atoms): 590 to 981 s each on 16 vCPUs (AMD EPYC, Intel Xeon)."]}